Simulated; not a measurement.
{"material": "amorphous Si₀.₇Hf₀.₃O₂ on Ga₂AsP", "family": "amorphous insulators on silicon, germanium and other cubic channels", "design": {"channel": "Ga2AsP", "host": "Si", "guest": "Hf", "share": 0.3, "nitrogen": 0}, "what": "one periodic stack of amorphous Si₀.₇Hf₀.₃O₂ and Ga₂AsP(001), with two interfaces", "formula": "Ga48Hf13As20O100P20Si31", "method": "A stack is periodic, with two abrupt interfaces on Ga₂AsP(001), and has no native oxide, interlayer, hydrogen or fixed charge. Both of the channel's faces end in Ga. The insulator has just enough extra anions to take the electrons of the faces' cut bonds. The channel is an unstrained, ordered cell of eight atoms, and not a random alloy. The insulator was melted and quenched between the faces by the learned potential PET-MAD, with every mass set to 25 u, under restraints that keep the channel whole, its back bonds free of anions, the anions apart and the film unpolarised. Then r²SCAN relaxed it for up to about eight steps at one k-point, with the channel's inner planes held, and lined up the two sides by the potentials at their atoms. The insulator's edges are medians over 6 cells of the glass alone, which PET-MAD quenched and r²SCAN relaxed. They are from PBE0 with 1/ε∞ of exact exchange, in one snapshot of PET-MAD's zero-point and 300 K vibrations. The channel's edges are HSE06's at r²SCAN's lattice, with the valence edge raised as spin–orbit coupling raises r²SCAN's. The code is our DFT code, but for the channel's lattice and spin–orbit shift and the glass's ε∞, which are VASP's.", "check_against_measurements": {"summary": "This method failed its check, against internal photoemission from one group on 12 channels and photoemission from seven groups on silicon. Between channels, a change in the insulator's conduction edge over the channel's valence edge was 0.68 eV off (root mean square), where 0.5 was allowed and predicting no change gives 0.70. A change of insulator was 0.69 eV off for electrons, against 0.64, and 0.87 for holes, against 0.92. Without silica, both were about twice as far off as predicting no change. Against internal photoemission, the conduction edges of insulators other than silica lay 0.5 eV too low on silicon, on average, and 0.5 eV too high on germanium. Barriers for holes were 0.7 eV too high on average, and Al₂O₃'s and HfO₂'s on silicon 0.9 to 2.3 eV too high. Nine of the alloy channels weren't compared, SiGe among them. The channel's gap, which the barrier for electrons subtracts, is unchecked, as are the density, the permittivity and the bonds.", "properties": {}}, "caveats": ["The potential feels no long-range field, and it sets where the ions near the interface end up, and so the interface's dipole. Melting eight pairs again in r²SCAN moved their mean barriers by up to 0.7 eV, and the standard errors leave that out.", "A stack has a gap if r²SCAN gives it over 0.3 eV at its one k-point. The others are averaged in, and the mean is unsound if they are the majority.", "By our own rule, a cell is partly crystallised if its cations' strongest Bragg peak is over half a perfect crystal's. Glassy ones have 0.15 to 0.4 of it, and some lie between.", "The hybrid's gaps of these glasses can miss those of real films by about 2 eV either way. Silica's is 9.9 eV against a measured 8.9 (Afanas'ev and Stesmans, 2000)."], "this_stack": {"electron_barrier_ev": 2.63, "hole_barrier_ev": 4.001, "r2scan_gap_at_one_k_point_ev": 1.995}, "mean_of_all_stacks": {"electron_barrier_ev": 2.829, "hole_barrier_ev": 3.803, "percent_with_a_gap": 100.0}, "partly_crystallised": false, "strongest_bragg_peak_of_the_cations": 0.184, "mean_atom_of_the_channel_faces": {"bonds_to_insulator_anions": 1.875, "bonds_to_insulator_cations": 0.125, "bonds_along_the_face": 0.0, "share_with_under_four_bonds": 0.125}, "largest_force_left_ev_angstrom": 0.111, "quench_ps": 13.8, "structure_from_learned_potential": {"lattice_angstrom": [[11.115, 0.0, 0.0], [0.0, 11.115, 0.0], [0.0, 0.0, 33.066]], "sites_fractional": [["Ga", 0.0007, 0.9749, 0.4105], ["Ga", 0.2854, 0.2467, 0.4215], ["Ga", 0.9903, 0.4677, 0.4252], ["Ga", 0.2836, 0.7904, 0.4298], ["Ga", 0.5072, 0.9931, 0.4196], ["Ga", 0.78, 0.2779, 0.4079], ["Ga", 0.5194, 0.4676, 0.4245], ["Ga", 0.7753, 0.7748, 0.4209], ["P", 0.1369, 0.3673, 0.3838], ["As", 0.3839, 0.1167, 0.3752], ["P", 0.1422, 0.8623, 0.3766], ["As", 0.3887, 0.6266, 0.3894], ["P", 0.6267, 0.3717, 0.3731], ["As", 0.8782, 0.1172, 0.3744], ["P", 0.6332, 0.8746, 0.3789], ["As", 0.884, 0.621, 0.3826], ["Ga", 0.0121, 0.2525, 0.3372], ["Ga", 0.2447, 0.999, 0.3351], ["Ga", 0.0076, 0.7439, 0.3372], ["Ga", 0.2516, 0.5041, 0.3415], ["Ga", 0.5039, 0.2473, 0.3337], ["Ga", 0.7427, 0.9995, 0.3346], ["Ga", 0.5046, 0.747, 0.3392], ["Ga", 0.7517, 0.5075, 0.3363], ["P", 0.125, 0.125, 0.2941], ["As", 0.375, 0.375, 0.2941], ["P", 0.125, 0.625, 0.2941], ["As", 0.375, 0.875, 0.2941], ["P", 0.625, 0.125, 0.2941], ["As", 0.875, 0.375, 0.2941], ["P", 0.625, 0.625, 0.2941], ["As", 0.875, 0.875, 0.2941], ["Ga", 0.0044, 0.0, 0.2521], ["Ga", 0.2456, 0.25, 0.2521], ["Ga", 0.0044, 0.5, 0.2521], ["Ga", 0.2456, 0.75, 0.2521], ["Ga", 0.5044, 0.0, 0.2521], ["Ga", 0.7456, 0.25, 0.2521], ["Ga", 0.5044, 0.5, 0.2521], ["Ga", 0.7456, 0.75, 0.2521], ["P", 0.125, 0.375, 0.2101], ["As", 0.375, 0.125, 0.2101], ["P", 0.125, 0.875, 0.2101], ["As", 0.375, 0.625, 0.2101], ["P", 0.625, 0.375, 0.2101], ["As", 0.875, 0.125, 0.2101], ["P", 0.625, 0.875, 0.2101], ["As", 0.875, 0.625, 0.2101], ["Ga", 0.0044, 0.25, 0.1681], ["Ga", 0.2456, 0.0, 0.1681], ["Ga", 0.0044, 0.75, 0.1681], ["Ga", 0.2456, 0.5, 0.1681], ["Ga", 0.5044, 0.25, 0.1681], ["Ga", 0.7456, 0.0, 0.1681], ["Ga", 0.5044, 0.75, 0.1681], ["Ga", 0.7456, 0.5, 0.1681], ["P", 0.125, 0.125, 0.1261], ["As", 0.375, 0.375, 0.1261], ["P", 0.125, 0.625, 0.1261], ["As", 0.375, 0.875, 0.1261], ["P", 0.625, 0.125, 0.1261], ["As", 0.875, 0.375, 0.1261], ["P", 0.625, 0.625, 0.1261], ["As", 0.875, 0.875, 0.1261], ["Ga", 0.0095, 0.9983, 0.0818], ["Ga", 0.2482, 0.2423, 0.0845], ["Ga", 0.0024, 0.5098, 0.083], ["Ga", 0.2423, 0.7501, 0.0835], ["Ga", 0.5048, 0.0005, 0.0836], ["Ga", 0.7532, 0.24, 0.0861], ["Ga", 0.5036, 0.5001, 0.0869], ["Ga", 0.7496, 0.7542, 0.0833], ["P", 0.1287, 0.3727, 0.0449], ["As", 0.3728, 0.1172, 0.0394], ["P", 0.1382, 0.8817, 0.0389], ["As", 0.3689, 0.6139, 0.0451], ["P", 0.6343, 0.3756, 0.0513], ["As", 0.8716, 0.117, 0.0377], ["P", 0.6315, 0.8817, 0.0408], ["As", 0.8819, 0.645, 0.0387], ["Ga", 0.9606, 0.2971, 0.0119], ["Ga", 0.3013, 0.9478, 0.9942], ["Ga", 0.0248, 0.7642, 0.994], ["Ga", 0.2685, 0.4677, 0.0008], ["Ga", 0.5107, 0.2583, 0.0117], ["Ga", 0.7196, 0.0232, 0.9917], ["Ga", 0.5074, 0.7386, 0.009], ["Ga", 0.7518, 0.498, 0.0087], ["O", 0.4628, 0.0923, 0.746], ["Hf", 0.3805, 0.3208, 0.504], ["Si", 0.4026, 0.6163, 0.8007], ["Si", 0.6785, 0.8277, 0.6364], ["O", 0.4756, 0.5198, 0.6253], ["O", 0.0751, 0.7486, 0.6224], ["O", 0.8632, 0.8298, 0.8784], ["Si", 0.459, 0.6584, 0.6381], ["Si", 0.8157, 0.1765, 0.5323], ["O", 0.0418, 0.8118, 0.7592], ["O", 0.17, 0.0232, 0.6757], ["O", 0.6391, 0.1264, 0.6864], ["O", 0.0961, 0.0702, 0.4417], ["O", 0.2469, 0.4278, 0.516], ["Si", 0.5251, 0.4876, 0.9604], ["Si", 0.9376, 0.7108, 0.6368], ["Hf", 0.4122, 0.0286, 0.5015], ["O", 0.99, 0.9779, 0.8125], ["O", 0.4709, 0.0168, 0.8983], ["Hf", 0.0896, 0.0882, 0.4976], ["O", 0.1253, 0.4093, 0.8068], ["O", 0.8958, 0.8849, 0.4401], ["Si", 0.6587, 0.2533, 0.9346], ["O", 0.322, 0.1273, 0.6248], ["O", 0.0036, 0.3578, 0.6262], ["O", 0.1391, 0.6507, 0.9807], ["O", 0.0388, 0.9033, 0.5128], ["O", 0.7608, 0.0782, 0.859], ["Si", 0.4396, 0.3839, 0.6358], ["Si", 0.2966, 0.3368, 0.7184], ["O", 0.9265, 0.5431, 0.8446], ["Si", 0.947, 0.0797, 0.7753], ["O", 0.653, 0.8403, 0.6861], ["Hf", 0.8043, 0.9051, 0.8185], ["O", 0.7958, 0.2136, 0.9271], ["Si", 0.5051, 0.8687, 0.8032], ["Si", 0.2879, 0.0294, 0.8205], ["O", 0.6199, 0.1708, 0.9758], ["O", 0.0431, 0.0528, 0.7397], ["O", 0.2397, 0.9696, 0.5162], ["O", 0.5266, 0.2049, 0.8127], ["O", 0.7953, 0.2652, 0.6491], ["O", 0.5111, 0.5977, 0.7692], ["O", 0.6244, 0.904, 0.8296], ["Hf", 0.9497, 0.3766, 0.8158], ["O", 0.8119, 0.0234, 0.7725], ["O", 0.1893, 0.4454, 0.9529], ["Si", 0.6679, 0.4022, 0.5061], ["O", 0.8982, 0.0804, 0.5072], ["O", 0.7428, 0.491, 0.5361], ["O", 0.2943, 0.1753, 0.4739], ["Si", 0.6656, 0.2616, 0.6717], ["O", 0.1495, 0.2251, 0.5792], ["Si", 0.2092, 0.7747, 0.6043], ["Hf", 0.5981, 0.6896, 0.7273], ["O", 0.5184, 0.9729, 0.5451], ["O", 0.6311, 0.3947, 0.9466], ["Si", 0.3353, 0.9668, 0.9039], ["O", 0.6039, 0.5864, 0.9873], ["O", 0.3416, 0.8217, 0.8961], ["Hf", 0.9251, 0.6895, 0.7433], ["O", 0.8203, 0.7998, 0.6289], ["O", 0.876, 0.3606, 0.4388], ["O", 0.2672, 0.0057, 0.9449], ["Hf", 0.346, 0.65, 0.8899], ["O", 0.5823, 0.228, 0.8953], ["O", 0.802, 0.7644, 0.7832], ["O", 0.6442, 0.9538, 0.6144], ["O", 0.324, 0.6993, 0.6231], ["O", 0.4232, 0.7569, 0.8165], ["O", 0.902, 0.4122, 0.6987], ["Si", 0.0263, 0.3044, 0.5818], ["O", 0.7519, 0.2793, 0.5048], ["O", 0.4301, 0.9857, 0.8182], ["O", 0.5606, 0.3051, 0.6411], ["O", 0.9006, 0.593, 0.6105], ["O", 0.5433, 0.8547, 0.7556], ["O", 0.2964, 0.1595, 0.7999], ["Si", 0.6509, 0.9826, 0.5655], ["O", 0.7483, 0.583, 0.7242], ["O", 0.922, 0.2665, 0.864], ["O", 0.2083, 0.4448, 0.7302], ["O", 0.7334, 0.7565, 0.4727], ["Hf", 0.5732, 0.0929, 0.8565], ["O", 0.91, 0.2354, 0.5656], ["O", 0.2158, 0.9308, 0.7951], ["O", 0.7089, 0.1156, 0.5586], ["Si", 0.785, 0.4367, 0.7285], ["O", 0.4035, 0.9589, 0.6721], ["O", 0.9443, 0.6965, 0.6849], ["O", 0.9248, 0.7053, 0.5282], ["Si", 0.8609, 0.1557, 0.8865], ["O", 0.003, 0.1984, 0.6814], ["Si", 0.1061, 0.4071, 0.5067], ["Si", 0.8872, 0.9156, 0.9202], ["Hf", 0.8949, 0.5578, 0.5532], ["Hf", 0.9833, 0.6715, 0.8761], ["O", 0.3609, 0.1746, 0.5451], ["Si", 0.9257, 0.31, 0.6647], ["Si", 0.1701, 0.8364, 0.515], ["O", 0.9427, 0.0451, 0.9052], ["O", 0.4114, 0.8352, 0.9805], ["Si", 0.296, 0.2131, 0.5873], ["O", 0.6755, 0.3553, 0.7102], ["O", 0.4748, 0.6632, 0.6871], ["O", 0.4431, 0.5669, 0.9311], ["O", 0.0325, 0.5658, 0.7621], ["O", 0.2529, 0.0281, 0.8675], ["O", 0.9814, 0.833, 0.9454], ["O", 0.1994, 0.7587, 0.5555], ["Si", 0.1123, 0.5642, 0.9419], ["O", 0.0817, 0.7722, 0.8378], ["O", 0.4048, 0.5522, 0.8445], ["Si", 0.4254, 0.1965, 0.7779], ["O", 0.9739, 0.5753, 0.929], ["O", 0.8201, 0.4173, 0.7747], ["O", 0.5387, 0.0859, 0.4643], ["O", 0.2021, 0.7573, 0.4761], ["O", 0.0444, 0.5024, 0.4773], ["O", 0.0383, 0.4296, 0.5529], ["O", 0.2175, 0.2148, 0.7158], ["O", 0.4301, 0.3957, 0.9852], ["Si", 0.0877, 0.8659, 0.801], ["Si", 0.1091, 0.125, 0.7038], ["O", 0.5777, 0.7298, 0.6207], ["O", 0.9568, 0.2162, 0.7864], ["O", 0.6381, 0.4641, 0.4629], ["O", 0.0769, 0.2679, 0.4998], ["O", 0.8602, 0.3934, 0.9869], ["O", 0.7667, 0.943, 0.9468], ["O", 0.267, 0.6011, 0.7838], ["O", 0.3985, 0.3196, 0.7533], ["O", 0.2446, 0.9131, 0.6123], ["Hf", 0.5429, 0.9931, 0.7059], ["Si", 0.1611, 0.5044, 0.7719], ["O", 0.3602, 0.3706, 0.6764], ["Si", 0.2864, 0.0031, 0.6474], ["O", 0.3928, 0.9044, 0.4511], ["O", 0.7445, 0.8891, 0.5466], ["O", 0.3548, 0.3416, 0.5982], ["Hf", 0.855, 0.8506, 0.5027], ["O", 0.5373, 0.3668, 0.5249], ["O", 0.399, 0.3635, 0.4445], ["O", 0.1701, 0.6197, 0.8987]]}, "structure_after_r2scan": {"lattice_angstrom": [[11.115, 0.0, 0.0], [0.0, 11.115, 0.0], [0.0, 0.0, 33.066]], "sites_fractional": [["Ga", 0.9931, 0.9787, 0.4102], ["Ga", 0.281, 0.2548, 0.4198], ["Ga", 0.9763, 0.4731, 0.4274], ["Ga", 0.2689, 0.7937, 0.4292], ["Ga", 0.4992, 0.9894, 0.419], ["Ga", 0.769, 0.2764, 0.4081], ["Ga", 0.5081, 0.4732, 0.423], ["Ga", 0.7647, 0.7806, 0.4189], ["P", 0.1295, 0.3742, 0.3852], ["As", 0.3797, 0.1191, 0.375], ["P", 0.1354, 0.8664, 0.3761], ["As", 0.3811, 0.6313, 0.3889], ["P", 0.6195, 0.3732, 0.3728], ["As", 0.8722, 0.1198, 0.3738], ["P", 0.6254, 0.8768, 0.3766], ["As", 0.8771, 0.6238, 0.3832], ["Ga", 0.0102, 0.2535, 0.3377], ["Ga", 0.2437, 0.9994, 0.3349], ["Ga", 0.0051, 0.7433, 0.3372], ["Ga", 0.249, 0.5051, 0.3415], ["Ga", 0.5023, 0.2453, 0.3334], ["Ga", 0.7407, 0.9991, 0.334], ["Ga", 0.5011, 0.7457, 0.3383], ["Ga", 0.7492, 0.5056, 0.3365], ["P", 0.125, 0.125, 0.2941], ["As", 0.375, 0.375, 0.2941], ["P", 0.125, 0.625, 0.2941], ["As", 0.375, 0.875, 0.2941], ["P", 0.625, 0.125, 0.2941], ["As", 0.875, 0.375, 0.2941], ["P", 0.625, 0.625, 0.2941], ["As", 0.875, 0.875, 0.2941], ["Ga", 0.0044, 0.0, 0.2521], ["Ga", 0.2456, 0.25, 0.2521], ["Ga", 0.0044, 0.5, 0.2521], ["Ga", 0.2456, 0.75, 0.2521], ["Ga", 0.5044, 0.0, 0.2521], ["Ga", 0.7456, 0.25, 0.2521], ["Ga", 0.5044, 0.5, 0.2521], ["Ga", 0.7456, 0.75, 0.2521], ["P", 0.125, 0.375, 0.2101], ["As", 0.375, 0.125, 0.2101], ["P", 0.125, 0.875, 0.2101], ["As", 0.375, 0.625, 0.2101], ["P", 0.625, 0.375, 0.2101], ["As", 0.875, 0.125, 0.2101], ["P", 0.625, 0.875, 0.2101], ["As", 0.875, 0.625, 0.2101], ["Ga", 0.0044, 0.25, 0.1681], ["Ga", 0.2456, 0.0, 0.1681], ["Ga", 0.0044, 0.75, 0.1681], ["Ga", 0.2456, 0.5, 0.1681], ["Ga", 0.5044, 0.25, 0.1681], ["Ga", 0.7456, 0.0, 0.1681], ["Ga", 0.5044, 0.75, 0.1681], ["Ga", 0.7456, 0.5, 0.1681], ["P", 0.125, 0.125, 0.1261], ["As", 0.375, 0.375, 0.1261], ["P", 0.125, 0.625, 0.1261], ["As", 0.375, 0.875, 0.1261], ["P", 0.625, 0.125, 0.1261], ["As", 0.875, 0.375, 0.1261], ["P", 0.625, 0.625, 0.1261], ["As", 0.875, 0.875, 0.1261], ["Ga", 0.0057, 0.0011, 0.0816], ["Ga", 0.2446, 0.2443, 0.0843], ["Ga", 0.0005, 0.511, 0.0827], ["Ga", 0.2392, 0.7513, 0.083], ["Ga", 0.5021, 0.0024, 0.0833], ["Ga", 0.7496, 0.2431, 0.0854], ["Ga", 0.5004, 0.5035, 0.0865], ["Ga", 0.7478, 0.7548, 0.083], ["P", 0.1229, 0.373, 0.0439], ["As", 0.3662, 0.1171, 0.039], ["P", 0.1311, 0.882, 0.0384], ["As", 0.3636, 0.6149, 0.0436], ["P", 0.6288, 0.3782, 0.0501], ["As", 0.865, 0.1179, 0.0364], ["P", 0.6264, 0.881, 0.0405], ["As", 0.8778, 0.6444, 0.0374], ["Ga", 0.9539, 0.2982, 0.0102], ["Ga", 0.2923, 0.9474, 0.9937], ["Ga", 0.0141, 0.7687, 0.9921], ["Ga", 0.2596, 0.4691, 0.9995], ["Ga", 0.501, 0.2613, 0.0116], ["Ga", 0.7083, 0.024, 0.9913], ["Ga", 0.5008, 0.7414, 0.0073], ["Ga", 0.7452, 0.499, 0.0064], ["O", 0.4268, 0.0952, 0.745], ["Hf", 0.3608, 0.3306, 0.5038], ["Si", 0.3696, 0.6153, 0.7988], ["Si", 0.6462, 0.8315, 0.6352], ["O", 0.4414, 0.527, 0.6253], ["O", 0.0433, 0.7632, 0.6206], ["O", 0.8368, 0.8274, 0.8769], ["Si", 0.4246, 0.6661, 0.6377], ["Si", 0.7917, 0.1826, 0.5313], ["O", 0.011, 0.8123, 0.7555], ["O", 0.1368, 0.0285, 0.672], ["O", 0.599, 0.1289, 0.6846], ["O", 0.0806, 0.0762, 0.4431], ["O", 0.2292, 0.4445, 0.5119], ["Si", 0.5142, 0.4887, 0.9588], ["Si", 0.9077, 0.7123, 0.6328], ["Hf", 0.3928, 0.0355, 0.4987], ["O", 0.9625, 0.9759, 0.8103], ["O", 0.4423, 0.0167, 0.8964], ["Hf", 0.0664, 0.0912, 0.4988], ["O", 0.0921, 0.4137, 0.8057], ["O", 0.8854, 0.8881, 0.4382], ["Si", 0.6411, 0.2513, 0.9338], ["O", 0.3008, 0.1311, 0.624], ["O", 0.9697, 0.3602, 0.6272], ["O", 0.13, 0.6597, 0.9772], ["O", 0.0163, 0.9093, 0.512], ["O", 0.7333, 0.0759, 0.8573], ["Si", 0.4065, 0.3911, 0.6361], ["Si", 0.2609, 0.3393, 0.7181], ["O", 0.8951, 0.542, 0.845], ["Si", 0.9193, 0.0802, 0.774], ["O", 0.6219, 0.8439, 0.685], ["Hf", 0.7757, 0.9036, 0.8168], ["O", 0.7766, 0.2085, 0.9256], ["Si", 0.4752, 0.8675, 0.8028], ["Si", 0.2562, 0.0226, 0.8201], ["O", 0.6053, 0.1713, 0.9753], ["O", 0.0144, 0.0516, 0.7381], ["O", 0.2199, 0.9723, 0.5134], ["O", 0.4909, 0.2047, 0.8125], ["O", 0.7596, 0.2658, 0.6484], ["O", 0.4771, 0.5991, 0.7667], ["O", 0.596, 0.9027, 0.8282], ["Hf", 0.9175, 0.3766, 0.8148], ["O", 0.7833, 0.0256, 0.7719], ["O", 0.1777, 0.4506, 0.9517], ["Si", 0.6508, 0.4076, 0.5042], ["O", 0.8741, 0.0853, 0.5063], ["O", 0.7305, 0.4938, 0.5331], ["O", 0.2934, 0.1823, 0.4714], ["Si", 0.6296, 0.2642, 0.671], ["O", 0.1207, 0.2238, 0.5819], ["Si", 0.1781, 0.7826, 0.6026], ["Hf", 0.5675, 0.6932, 0.7265], ["O", 0.4919, 0.9887, 0.5454], ["O", 0.6185, 0.3941, 0.9445], ["Si", 0.309, 0.9614, 0.9033], ["O", 0.5951, 0.5876, 0.9847], ["O", 0.3206, 0.8165, 0.8957], ["Hf", 0.8928, 0.6917, 0.7395], ["O", 0.7856, 0.7959, 0.6268], ["O", 0.8707, 0.3562, 0.4376], ["O", 0.2434, 0.9991, 0.9447], ["Hf", 0.3266, 0.6451, 0.8886], ["O", 0.562, 0.2255, 0.8949], ["O", 0.768, 0.7691, 0.7786], ["O", 0.6185, 0.9594, 0.6135], ["O", 0.2896, 0.7057, 0.6225], ["O", 0.3953, 0.7539, 0.8163], ["O", 0.8663, 0.4102, 0.6991], ["Si", 0.0014, 0.3092, 0.5833], ["O", 0.7284, 0.2808, 0.5017], ["O", 0.3995, 0.9839, 0.8168], ["O", 0.5278, 0.3122, 0.6399], ["O", 0.8848, 0.5998, 0.6025], ["O", 0.5098, 0.856, 0.7548], ["O", 0.2602, 0.1538, 0.7998], ["Si", 0.6251, 0.9922, 0.565], ["O", 0.7154, 0.5824, 0.7232], ["O", 0.8938, 0.2628, 0.8614], ["O", 0.1711, 0.4471, 0.7289], ["O", 0.705, 0.778, 0.469], ["Hf", 0.545, 0.0941, 0.8557], ["O", 0.8873, 0.2466, 0.5628], ["O", 0.1876, 0.9233, 0.7935], ["O", 0.6869, 0.1245, 0.559], ["Si", 0.7494, 0.4361, 0.7286], ["O", 0.3694, 0.9589, 0.6715], ["O", 0.9127, 0.6902, 0.6808], ["O", 0.8967, 0.7155, 0.5221], ["Si", 0.836, 0.1511, 0.8844], ["O", 0.9653, 0.1957, 0.6805], ["Si", 0.0892, 0.4112, 0.509], ["Si", 0.8662, 0.9135, 0.9182], ["Hf", 0.8853, 0.5626, 0.5448], ["Hf", 0.9573, 0.6688, 0.8759], ["O", 0.3294, 0.1857, 0.544], ["Si", 0.8897, 0.3093, 0.6647], ["Si", 0.147, 0.841, 0.5131], ["O", 0.9211, 0.0409, 0.901], ["O", 0.4078, 0.8416, 0.9788], ["Si", 0.2687, 0.2182, 0.5873], ["O", 0.6398, 0.3553, 0.71], ["O", 0.4426, 0.6713, 0.6866], ["O", 0.4315, 0.5655, 0.9286], ["O", 0.9969, 0.5689, 0.7605], ["O", 0.222, 0.0169, 0.867], ["O", 0.9623, 0.8315, 0.9428], ["O", 0.1714, 0.7623, 0.5538], ["Si", 0.0978, 0.5676, 0.9405], ["O", 0.0469, 0.7658, 0.834], ["O", 0.373, 0.5466, 0.8417], ["Si", 0.3879, 0.1957, 0.7781], ["O", 0.9577, 0.5744, 0.9291], ["O", 0.784, 0.4155, 0.7748], ["O", 0.5313, 0.079, 0.4639], ["O", 0.1788, 0.7618, 0.474], ["O", 0.006, 0.505, 0.4841], ["O", 0.0298, 0.4319, 0.5556], ["O", 0.1829, 0.2176, 0.713], ["O", 0.4203, 0.3975, 0.9842], ["Si", 0.0571, 0.8618, 0.7981], ["Si", 0.0756, 0.1259, 0.7017], ["O", 0.5408, 0.7388, 0.6193], ["O", 0.9303, 0.2176, 0.7841], ["O", 0.6275, 0.4706, 0.4608], ["O", 0.0697, 0.272, 0.4998], ["O", 0.8528, 0.3927, 0.9848], ["O", 0.7483, 0.9436, 0.9455], ["O", 0.2334, 0.6049, 0.7817], ["O", 0.3579, 0.3199, 0.7544], ["O", 0.217, 0.921, 0.609], ["Hf", 0.5073, 0.9948, 0.7055], ["Si", 0.1261, 0.5083, 0.7707], ["O", 0.3295, 0.3755, 0.677], ["Si", 0.2567, 0.0077, 0.6455], ["O", 0.3774, 0.9073, 0.4492], ["O", 0.716, 0.8993, 0.5444], ["O", 0.3215, 0.3493, 0.5984], ["Hf", 0.8286, 0.8651, 0.5006], ["O", 0.5189, 0.3764, 0.5229], ["O", 0.3877, 0.3727, 0.4439], ["O", 0.1496, 0.6191, 0.8959]]}, "definitions": "The barrier for holes is the channel's valence edge less the insulator's, and that for electrons is the insulator's conduction edge less the channel's. By our own rule, the glass's valence edge passes over one filled level for every 20 anions, which in oxides usually puts it 0.2 to 0.7 eV under the highest, and with nitrogen can put it further. Its conduction edge passes over up to as many empty levels that are spread over fewer than ten atoms.", "run_times": ["r²SCAN and HSE06 on the channel's crystal in our DFT code (8 atoms): 49 s on 16 vCPUs (AMD EPYC).", "melt, quench and vibrations of the glass with PET-MAD, 6 runs (111 atoms): 2,100 to 2,562 s each on 4 vCPUs (AMD EPYC).", "r²SCAN relaxation of the glass in our DFT code, 6 runs (111 atoms): 136 to 384 s each on 16 vCPUs (AMD EPYC, Intel Xeon).", "levels of the glass in our DFT code, once with HSE06 and twice with dielectric-dependent PBE0, 6 runs (111 atoms): 381 to 595 s each on 16 vCPUs (AMD EPYC, Intel Xeon).", "melt and quench of the insulator on the channel with PET-MAD, 10 runs (232 atoms): 593 to 1,825 s each on 16 vCPUs (AMD EPYC, Intel Xeon).", "r²SCAN relaxation of the stack in our DFT code, 10 runs (232 atoms): 193 to 755 s each on 16 vCPUs (AMD EPYC, Intel Xeon)."]}